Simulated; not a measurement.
{"formula": "Sr4SnTe5", "space_group": "I4", "property": "refractive index and optical absorption", "method": {"name": "r²SCAN+rVV10 by independent particles, moved to HSE06's gap, without excitons, local fields, phonons or spin–orbit coupling", "program": "dft", "known_error": "In our tests on 54 crystals with direct gaps over 1.2 eV, it missed the refractive index measured below the gap by 3% on average, while Abbe numbers were about a quarter too high, and absorption near the edge was often only half the measured."}, "notes": ["If p, d or f levels of Te form a band edge, spin–orbit coupling mixes them, which can shrink the spread between polarisations.", "The onsets share the error of HSE06's gap. In our tests on 150 semiconductors to which it gave 1 to 4 eV, HSE06 missed the measured gap by 0.3 eV on average, and was up to about 1 eV too narrow in ionic ones.", "Coordinates of k are in the reciprocal axes of the conventional cell.", "The remaining notes are on the crystal's structure and ground state.", "The gap in r²SCAN+rVV10 is typically 20 to 30% too narrow, by our tests."], "caution": "Some of these results are doubtful; see the notes after them.", "values": {"refractive_index_at_long_wavelengths": 2.68, "electronic_permittivity": 7.2, "refractive_index_at_589_nm": 3.39, "refractive_index_at_589_nm_by_polarisation": {"across c": 2.95, "along c": 4.13}, "birefringence_at_long_wavelengths": 0.13, "birefringence_at_589_nm": 1.178, "abbe_number": null, "onset_of_direct_absorption_at_1_per_μm_eV": 2.22, "onset_above_band_gap_eV": 0.05, "onset_of_direct_absorption_at_10_per_μm_eV": 2.22, "direct_absorption_at_589_nm_per_μm": 0, "efficiency_of_an_ideal_solar_cell_0.5_μm_thick_by_direct_absorption_percent": 17.6}, "structure": {"cell": {"a": 10.467, "c": 6.631}, "sites": [["Sr", "8c", 0.0996, 0.3, 0], ["Sn", "2a", 0, 0, 0.4781], ["Te", "2a", 0, 0, 0.0229], ["Te", "8c", 0.0982, 0.2948, 0.4993]], "relaxed_in": "r²SCAN+rVV10", "starting_structure": "a guess, made by putting other elements into a known structure and scaling its cell"}, "ground_state": {"method": "r²SCAN+rVV10", "program": "dft", "energy_above_hull_meV_per_atom": 23, "magnetic_order": "none"}, "notes_on_the_results": {"notes": ["Every transition is moved up by 0.25 eV, which makes the least direct gap 2.22 eV, as in HSE06. The band gap in HSE06 is 2.17 eV, and without phonons nothing is absorbed between the two.", "The transition across r²SCAN+rVV10's least direct gap, at the zone-boundary point k = (0.5, 0.5, 0.5), is allowed: its Kane energy 2|p|²/m is 4.51 eV, as a mean over polarisations (0.00 across c and 14 along c).", "Some polarisation reaches 1 per μm at 2.22 eV, and at 2.91 eV all of them do, a spread of 0.69 eV. By axis, it is first reached at 2.91 eV across c and 2.22 eV along c.", "Up to 9 eV, the mean ε₂, smoothed by 0.1 eV, has peaks of 4.9 at 2.3 eV and 15 at 4.3 eV.", "The mean index doesn't rise from 656 nm to 486, where it is 3.07 and 2.80, so it has no Abbe number.", "Sunlight (AM1.5G) offers 11.2 mA/cm² above the band gap of 2.17 eV, of which a film 500 nm thick on a mirror, with no reflection at its front, absorbs 10.3. With only the radiative loss of a perfect absorber with that gap, a film's efficiency would be 17.6%.", "Spin–orbit coupling, which is left out, narrows the least direct gap by 0.07 eV, and may move the onsets by as much."]}, "run_times": {"this_property": ["HSE06 single point with band energies (10 atoms, 45 k-points, bands at 6 k-points): 40 s on 16 vCPUs (AMD EPYC).", "r²SCAN+rVV10 single point with independent-particle optics (10 atoms, 45 k-points, 149 bands, k·p interpolation between the k-points): 61 s on 4 vCPUs (AMD EPYC).", "r²SCAN+rVV10 single point with independent-particle optics (10 atoms, 45 k-points, 1 k-point for the optics, 42 empty bands): 50 s on 4 vCPUs (AMD EPYC).", "Together these used 18 vCPU-minutes."]}}